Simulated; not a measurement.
{"material": "amorphous Si₅₃Al₃₃Mg₁₄ oxide", "family": "silicate glasses and oxynitrides", "design": {"base": "Si", "second": "Al", "second_percent": 33, "third": "Mg", "third_percent": 14, "fourth": null, "fourth_percent": 0, "nitrogen": 0}, "nominal_atomic_percent": {"Al": 12.24, "Mg": 5.19, "O": 62.89, "Si": 19.67}, "method": "The learned potential PET-MAD-S 1.6 cooled 6 melts of about 98 atoms (starting temperature 3800 to 4400 K) at 85 to 98 K/ps, with its pressure corrected to DFT's, to 45% of their starting temperature, and then to 300 K in a few ps. r²SCAN+rVV10 then relaxed each glass's atoms and volume at 0 K. Springs kept the hot anions from pairing. So fast a quench leaves more disorder than a real glass has, and the composition may really crystallise or unmix. VASP then calculated the cells in r²SCAN+rVV10 at one k-point, without spin. A cell counts as relaxed if no force is over 0.15 eV/Å. A learned potential proposes how the ions follow a strain or a field, and directions in which it slides are pinned. That can leave one cell's modulus a fifth too high. The moduli are Voigt's averages, an upper bound. Neighbours are counted within 1.32 times the cation's usual distance to its three nearest anions, and their means are over the cations. The mean bond length averages each kind of bond's median. The formation energy is from the elements' crystals and molecules, whose runs had their own cutoff and k-meshes, with no correction. The electrons' responses are plain r²SCAN's. The spectrum is of independent electrons on a finer mesh, with the empty bands raised by HSE06's shift. Tauc's line is fitted where α is 30,000 to 200,000 per cm, and no gap is given where it ends well below the cells' lowest transitions. The index is at 633 nm, from ε∞ in a finite field, with that spectrum's dispersion.", "check_against_measurements": {"summary": "Against measurements on dense films and bulk glasses of oxides and oxynitrides, this method's mean error, and its root-mean-square error in a change, were: density 1% low and 5% (45 cases); Young's modulus 18% low and 21% (29 cases); index 1% high and 3% (34 cases); dielectric constant κ 3% low and 37% (76 cases); Tauc gap 13% low and 23% (31 cases, and 1 with no value). Over amorphous materials of all sorts, they were 1% high and 2% for 50 bond lengths, and 1% high and 13% for 53 coordination numbers. No formation energy or thermal conductivity was compared.", "properties": {"density": {"bar": "met", "least_change_taken_as_resolved": "12%"}, "Young's modulus": {"bar": "missed, with an error in a change of 21% (23% among films), against a bar of 11% and 64% for predicting no change", "least_change_taken_as_resolved": "26%"}, "refractive index": {"bar": "missed, with an error in a change of 4.1% among films, against a bar of 3.5% and 19% for predicting no change", "least_change_taken_as_resolved": "7%"}, "dielectric constant κ": {"bar": "missed, with an error in a change of 37% (45% among films), against a bar of 15% and 90% for predicting no change", "least_change_taken_as_resolved": "57%"}, "Tauc gap": {"bar": "missed, with an error in a change of 23%, against a bar of 9% and 39% for predicting no change", "least_change_taken_as_resolved": "26%"}, "mean bond length": {"bar": "missed, with an error in a change of 2.7% among films, against a bar of 2% and 22% for predicting no change", "least_change_taken_as_resolved": "4%"}, "mean coordination number": {"bar": "missed, with an error in a change of 13% (15% among films), against a bar of 10% and 69% for predicting no change", "least_change_taken_as_resolved": "17%"}}}, "density_g_per_cm3": {"mean": 2.609, "standard_error": 0.034, "cells": 6}, "youngs_modulus_gpa": {"mean": 90.113, "standard_error": 3.673, "cells": 6}, "refractive_index": {"mean": 1.566, "standard_error": 0.005, "cells": 4}, "static_dielectric_constant": {"mean": 6.292, "standard_error": 0.12, "cells": 4}, "tauc_gap_ev": {"mean": 6.309, "standard_error": 0.066, "cells": 4}, "mean_coordination": {"mean": 4.197, "standard_error": 0.027, "cells": 6}, "mean_bond_length_angstrom": {"mean": 1.743, "standard_error": 0.004, "cells": 6}, "formation_energy_ev_per_atom": {"mean": -3.025, "standard_error": 0.007, "cells": 6}, "reuss_lower_bound_on_youngs_modulus_gpa": 80.744, "neighbours": {"Al": {"O": {"number": 4.306, "median_distance_angstrom": 1.777}}, "Mg": {"O": {"number": 4.667, "median_distance_angstrom": 2.053}}, "O": {"Al": {"number": 0.838, "median_distance_angstrom": 1.777}, "Mg": {"number": 0.378, "median_distance_angstrom": 2.053}, "Si": {"number": 1.257, "median_distance_angstrom": 1.627}}, "Si": {"O": {"number": 4.009, "median_distance_angstrom": 1.627}}}, "spectrum": {"note": "Near and below the gap it includes the defect states that so fast a quench leaves.", "photon_energy_ev": [5.3, 5.8, 6.3, 6.8, 7.3, 7.8, 8.3, 8.8, 9.3], "epsilon_2": [0.0, 0.009, 0.029, 0.08, 0.155, 0.302, 0.469, 0.666, 0.878]}, "notes_on_the_results": {"remarks": ["HSE06's highest filled and lowest empty levels at Γ, which may be a defect's, lie 5.75, 5.88, 5.62, 5.39 eV apart in the cells. It puts the six levels on each side of the gap 1.15 eV further apart, on average, than r²SCAN does.", "Tauc's line is fitted to the cells' mean r²SCAN spectrum of independent electrons, raised by that much, where α is 30,000 to 200,000 cm⁻¹. α first reaches 10,000 cm⁻¹ at 6.65 eV and 100,000 cm⁻¹ at 8.25 eV.", "The cells' own indices are 1.565, 1.561, 1.559, 1.579, and those cells' mean density is 2.659 g/cm³."]}, "run_times": ["melt and quench on the learned potential PET-MAD-S 1.6 (with VASP's single points, to correct its pressure), 6 runs (97 to 100 atoms): 5,001 to 7,138 s each on 4 vCPUs (AMD EPYC).", "r²SCAN+rVV10 relaxation in VASP, 6 runs (97 to 100 atoms): 195 to 387 s each on 16 vCPUs (AMD EPYC, Intel Xeon).", "r²SCAN response to a field in VASP, 4 runs (97 to 100 atoms): 405 to 1,114 s each on 16 vCPUs (AMD EPYC, Intel Xeon).", "r²SCAN response to a field in VASP (again, by damped steps, as the Born charges had missed their sum rule) (100 atoms): 1,058 s on 16 vCPUs (Intel Xeon).", "r²SCAN+rVV10 force constants in VASP, 4 runs (97 to 100 atoms): 223 to 384 s each on 16 vCPUs (AMD EPYC, Intel Xeon).", "r²SCAN+rVV10 elastic constants in VASP, 6 runs (97 to 100 atoms): 590 to 963 s each on 16 vCPUs (AMD EPYC, Intel Xeon).", "HSE06 levels in VASP, 4 runs (97 to 100 atoms): 101 to 153 s each on 16 vCPUs (AMD EPYC, Intel Xeon).", "r²SCAN optical spectrum in VASP, 4 runs (97 to 100 atoms): 390 to 516 s each on 16 vCPUs (AMD EPYC, Intel Xeon)."]}